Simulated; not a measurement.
{"formula": "LaRh2Bi", "space_group": "Pnma", "property": "relaxed structure and formation energy", "method": {"name": "r²SCAN", "program": "dft", "known_error": "On compounds other than oxides and halides in our tests, it missed measured formation enthalpies by 0.06 eV per atom and volumes by 1.6% on average. Its competing phases and elements may have used any of our builds. Put on one zero, their energies agreed within 0.13 meV per atom in nine of ten, but about one magnetic run in fifty ended in another state."}, "notes": ["A learned potential took the relaxation's first steps, and DFT finished it. No distortion of lower symmetry was looked for, except any that an order of spins or orbitals brings, so the crystal may be unstable against one.", "The values with spin–orbit coupling rest on a further run, with no atom moved. All the others leave it out. In our tests on four compounds of Pb, formation energies lay 0.12 eV per atom below measured enthalpies on average without the coupling, and 0.03 below with it.", "The hull is built from a list of measured and predicted phases of these elements, in the same method. Most of those were relaxed by a learned potential and then loosely by DFT, which in a few left the potential's cell as it was.", "In our tests the cohesive energies of 22 transition metals missed by 0.4 eV per atom on average, and a compound carries its elements' errors in proportion.", "Without spin–orbit coupling, which lowers free atoms of Tl, Pb, Bi and Po, the cohesive energy is too high.", "The states at the Fermi level are averaged over about 0.1 eV.", "A label such as Rh1 counts that element's sites, in the structure's order.", "The formation energy is relative to double hcp La, fcc Rh and rhombohedral Bi."], "values": {"formation_energy_eV_per_atom": -0.582, "energy_above_hull_meV_per_atom": 98, "cohesive_energy_eV_per_atom": 4.86, "band_gap_eV": 0.0, "states_at_fermi_level_per_eV_per_atom": 0.8, "unenhanced_sommerfeld_coefficient_mJ_per_K2_per_mol_of_atoms": 1.89, "density_g_per_cm3": 10.62, "volume_Å3_per_atom": 21.64, "magnetic_order": "none", "formation_energy_with_spin_orbit_eV_per_atom": -0.557, "band_gap_with_spin_orbit_eV": 0.0, "states_at_fermi_level_with_spin_orbit_per_eV_per_atom": 0.82, "dimensions_of_bonding": 3, "is_polar": false, "nearest_neighbours_Å": {"Rh–Rh": 2.71, "Rh–Bi": 2.76, "La–Rh": 2.79}, "neighbours": {"La": "7 Rh at 2.79 to 3.58 Å and 5 Bi (4 at 3.39 and 1 at 3.45 Å)", "Rh1": "5 Rh (1 at 2.71, 2 at 2.85 and 2 at 3.05 Å), 3 La (1 at 2.79 and 2 at 3.03 Å) and 2 Bi at 2.87 and 2.96 Å", "Rh2": "3 Rh (1 at 2.71 and 2 at 2.85 Å), 3 Bi (2 at 2.76 and 1 at 2.84 Å) and 4 La (1 at 3.07, 2 at 3.21 and 1 at 3.58 Å)", "Bi": "5 Rh at 2.76 to 2.96 Å and 5 La (4 at 3.39 and 1 at 3.45 Å)"}, "shortest_distances_of_other_pairs_Å": {"Bi–Bi": 3.78}, "lowest_mixture_of_other_formulas": [{"formula": "La2Rh3Bi2", "space_group": "I2_13", "share_of_atoms": 0.875, "formation_energy_eV_per_atom": -0.778, "structure_is_from": "Alexandria"}, {"formula": "Rh", "share_of_atoms": 0.125}], "energy_above_that_mixture_meV_per_atom": 98}, "structure": {"cell": {"a": 7.101, "b": 4.653, "c": 10.477}, "sites": [["La", "4c", 0.2106, 0.25, 0.1527], ["Rh", "4c", 0.0453, 0.25, 0.9108], ["Rh", "4c", 0.2277, 0.25, 0.4456], ["Bi", "4c", 0.4433, 0.25, 0.8633]], "relaxed_in": "r²SCAN", "before_relaxation": {"source": "a calculated one from the Alexandria database", "space_group": "Pnma", "cell": {"a": 7.17, "b": 4.665, "c": 10.504}, "sites": [["La", "4c", 0.2117, 0.25, 0.1532], ["Rh", "4c", 0.0447, 0.25, 0.9084], ["Rh", "4c", 0.2289, 0.25, 0.4454], ["Bi", "4c", 0.4452, 0.25, 0.8631]]}}, "notes_on_the_results": {"notes": ["Another structure of this formula, one built by analogy with a form of PmRh₂Bi, in space group Fm-3m, lies 122 meV per atom above the crystal.", "No lower state came from starting with parallel or opposed spins."]}, "run_times": {"relaxation_and_ground_state": ["The learned potential PET-MAD, first guess at the structure, which DFT may not use (16 atoms): 15 s on 4 vCPUs (AMD EPYC).", "r²SCAN single point, 2 runs (16 atoms): 32 s (108 k-points, light settings) and 42 s (36 k-points, spin-polarised) on 4 vCPUs (Intel Xeon).", "r²SCAN single point, 17 runs (16 atoms): from 13 s to 41 s (both of those: 108 k-points, spin-polarised, light settings) on 16 vCPUs (Intel Xeon), summing to 7.7 min.", "r²SCAN relaxation (16 atoms, 120 k-points, 8 steps): 41 s on 16 vCPUs (Intel Xeon).", "r²SCAN single point with band energies (16 atoms, 140 k-points, bands at 147 k-points): 43 s on 16 vCPUs (Intel Xeon).", "r²SCAN single point with density of states (16 atoms, 72 k-points, 576-point k-mesh for the density of states): 24 s on 16 vCPUs (Intel Xeon).", "r²SCAN+SOC single point with density of states (16 atoms, 72 k-points, 576-point k-mesh for the density of states): 2.4 min on 16 vCPUs (Intel Xeon).", "Together these used 3.3 vCPU-hours."]}}